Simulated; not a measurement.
{"formula": "Zr3Ni2Ge4", "space_group": "C2/m", "property": "Bader charges", "method": {"name": "r²SCAN, with Bader's analysis of the density", "program": "our DFT code", "known_error": "In our tests on over 100 crystals, our DFT code's and VASP's mean charges of an element differed by 0.01 e in the median, and by about 0.3 e at most, in perchlorates, where our DFT code's match a calculation with all the electrons."}, "notes": ["Sites are numbered by element in the order of the structure's list, and are given only where an element's atoms differ by 0.05 e or more.", "A Bader charge is not an oxidation state: in a salt it's usually smaller, and in an alloy it also counts how the atoms share the space.", "Our own script averages the atoms' charges, and gives any maximum of the density on a bond between two like atoms of a non-metal or metalloid to those atoms.", "Electrons between the atoms, as in an electride, count as an atom's unless the density has a maximum there."], "structure": {"cell": {"a": 10.092, "b": 3.997, "c": 7.741, "beta": 108.6}, "sites": [["Zr", "2a", 0, 0, 0], ["Zr", "4i", 0.3735, 0, 0.3065], ["Ni", "4i", 0.3114, 0, 0.6333], ["Ge", "4i", 0.0844, 0, 0.398], ["Ge", "4i", 0.2917, 0, 0.9228]], "relaxed_in": "r²SCAN", "starting_structure": "a calculated one from the Alexandria database"}, "values": {"mean_charges_e": {"Zr": 1.5, "Ni": -0.47, "Ge": -0.89}, "charges_of_unlike_sites_e": {"Zr1": 1.47, "Zr2": 1.52, "Ge1": -0.79, "Ge2": -0.99}, "mean_basin_volumes_Å3": {"Zr": 14.7, "Ni": 13.3, "Ge": 19.3}}, "ground_state": {"method": "r²SCAN", "program": "our DFT code", "energy_above_hull_meV_per_atom": 78, "magnetic_order": "none"}, "run_times": {"this_property": ["Our DFT code, r²SCAN single point with Bader charges (9 atoms, 750 k-points): 19 s on 16 vCPUs (AMD EPYC)."]}}